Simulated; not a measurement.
{"formula": "SrAuF4", "space_group": "I4/mcm", "property": "electric field gradients and quadrupole couplings", "method": {"name": "r²SCAN", "program": "dft", "known_error": "These runs use the DFT code's usual PAW data, as the ground state did."}, "notes": ["The gradients are for atoms at rest. Vzz is the tensor's principal value of largest size. A coupling is the size of eQVzz/h, for the isotope's tabulated quadrupole moment Q (Stone, IAEA, INDC(NDS)-0833, 2021).", "Spin–orbit coupling is left out, which can move the gradients at and beside Au. In our tests it moved some heavy elements' by next to nothing, and Bi's in Bi₂Se₃ by over half.", "The gradients are those of the magnetic state, whose order, uneven filling of the orbitals or slight distortion can give a site a gradient or an asymmetry that the structure's symmetry forbids. Where it makes a site's atoms differ, the largest is given. An NQR line leaves out the hyperfine field of that order, which would split it.", "The remaining notes are on the crystal's structure and ground state.", "With spin–orbit coupling a gap in r²SCAN is usually too narrow, so it needn't be nearer the real one than the gap without.", "r²SCAN can choose the wrong magnetic order, or give one to a crystal that really has none."], "caution": "The crystal's structure or ground state is in some doubt; see the notes after the results.", "values": {"sites": {"Sr": {"Vzz_1e21_V_per_m2": 4.07, "asymmetry": 0.0, "isotope": "87Sr", "quadrupole_coupling_size_MHz": 30.0, "highest_NQR_line_MHz": 5.01}, "Au": {"Vzz_1e21_V_per_m2": -2.41, "asymmetry": 0.48, "Vzz_axis": "at right angles to c", "isotope": "197Au", "quadrupole_coupling_size_MHz": 31.8, "highest_NQR_line_MHz": 16.5}, "F": {"Vzz_1e21_V_per_m2": 11.5, "asymmetry": 0.18}}}, "structure": {"cell": {"a": 5.825, "c": 11.212}, "sites": [["Sr", "4a", 0, 0, 0.25], ["Au", "4d", 0, 0.5, 0], ["F", "16l", 0.181, 0.681, 0.1336]], "relaxed_in": "r²SCAN", "starting_structure": "a calculated one from the Alexandria database"}, "ground_state": {"method": "r²SCAN", "program": "dft", "energy_above_hull_meV_per_atom": 56, "magnetic_order": "antiferromagnetic"}, "notes_on_the_results": {"notes": ["By Löwdin's projections in the DFT code, Au's d orbitals hold 9.23 electrons, and dxy + dx²−y² − (dxz + dyz)/2 − dz² is −0.55, with z along the axis of Vzz. These counts move charge from anions to cations, so they compare only between sites with like neighbours, and to about 0.03 electron. A positive imbalance makes Vzz more positive, but uneven p orbitals, which aren't counted, often outweigh it.", "The gradient at Au is less sure than the known error says. Those of linear gold(I) were 11 to 38% too small, and those of square-planar gold(III) up to 1.9 mm/s off, most of all where the measured one is near zero.", "The remaining notes are on the crystal's structure and ground state.", "Without a U, the gap in r²SCAN of a compound with moments on an open d shell can be several times too narrow."]}, "run_times": {"this_property": ["r²SCAN single point with electric field gradients (24 atoms, 100 k-points, spin-polarised): 91 s on 4 vCPUs (Intel Xeon).", "r²SCAN single point (24 atoms, 100 k-points, spin-polarised): 32 s on 16 vCPUs (AMD EPYC).", "Together these used 15 vCPU-minutes."]}}